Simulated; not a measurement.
{"formula": "HgIn2S4", "space_group": "Fd-3m", "property": "relaxed structure and ground state", "method": {"name": "PBE0", "program": "dft", "in_general": "The crystal is relaxed with density functional theory in a plane-wave PAW code, using PBE0, a hybrid functional with a quarter of exact exchange, with spin. DFT starts from a learned potential's guess (PET-MAD or PET-OMat) where that lies near the starting structure, and from the starting structure too where the guess goes far. A few collinear magnetic orders are tried wherever a moment survives, and the relaxation keeps the starting symmetry unless such an order lowers it. All this is at 0 K, for perfectly ordered crystals, without zero-point energy, spin–orbit coupling, a Hubbard U or long-range dispersion forces. Here r²SCAN relaxes each crystal first and searches its magnetic orders. PBE0 then relaxes it again on a coarser k-mesh, and its energy is corrected to the usual mesh by the change that r²SCAN shows between the two. In HSE06, where we tested it, that leaves an error of about 2 meV per atom in an insulator, and up to 20 in a metal. Where both functionals give a crystal no moments and a gap of over 0.15 eV, and r²SCAN shows that the coarser mesh displaces its structure, that is corrected in the same way."}, "values": {"volume_Å3_per_atom": 23.24, "density_g_per_cm3": 5.7, "formation_energy_eV_per_atom": -0.601, "band_gap_eV": 2.09, "least_direct_gap_eV": 2.37, "magnetic_order": "none"}, "structure": {"origin_choice": 2, "cell": {"a": 10.918}, "sites": [["Hg", "8a", 0.125, 0.125, 0.125], ["In", "16d", 0.5, 0.5, 0.5], ["S", "32e", 0.2603, 0.2603, 0.2603]], "relaxed_in": "PBE0", "starting_structure": "a measured one from the Crystallography Open Database", "before_relaxation": {"space_group": "Fd-3m", "origin_choice": 2, "cell": {"a": 10.812}, "sites": [["Hg", "8a", 0.125, 0.125, 0.125], ["In", "16d", 0.5, 0.5, 0.5], ["S", "32e", 0.263, 0.263, 0.263]]}}, "measured": ["Measured at an unlisted temperature: a = 10.812 Å (Hahn and Klingler, Zeitschrift für anorganische und allgemeine Chemie, 1950; COD 9012324). The relaxed volume is 3.0% larger. In the measured cell, the relaxed fractional coordinates put every atom within 0.06 Å of its measured place."], "notes_on_the_results": {"notes": ["Relaxed HgIn₂S₄: space group Fd-3m, 14 atoms in the primitive cell, 23.24 Å³ per atom, 5.70 g/cm³", "Neighbours: Hg has 4 S at 2.56 Å [HgS₄ tetrahedron]. In has 6 S at 2.62 Å [InS₆ octahedron, angles 85 to 95°]. S has 1 Hg at 2.56 Å and 3 In at 2.62 Å. The shortest In–In distance is 3.86 Å.", "Formation energy: −0.601 eV per atom, from bcc Hg (space group Im-3m; PBE0 puts this form 18 meV per atom lower than α-Hg), tetragonal In (space group I4/mmm) and orthorhombic S₈ (space group Fddd).", "Magnetism: no moments.", "r²SCAN had relaxed the crystal to 23.40 Å³ per atom.", "Band gap (PBE0): 2.09 eV, indirect, from a point near k = (0.56, 0.56, 0) to Γ. The least direct gap is 2.37 eV, at Γ. On this structure r²SCAN's gap is 0.97 eV, and its least direct gap is 1.24 eV. Here k is in the reciprocal axes of the conventional cell."]}, "run_times": {"this_calculation": ["r²SCAN single point, 5 runs (14 atoms): from 8 s (3×3×3 k-mesh) to 13 s (128 k-points) on 4 vCPUs (Intel Xeon), summing to 50 s.", "r²SCAN relaxation (14 atoms, 4×4×4 k-mesh, 4 steps): 13 s on 4 vCPUs (Intel Xeon).", "PBE0 relaxation (14 atoms, 3×3×3 k-mesh, 4 steps): 53 s on 16 vCPUs (AMD EPYC).", "r²SCAN single point with band energies, 2 runs (14 atoms, 4×4×4 k-mesh): 14 s (bands at 9 k-points) and 22 s (bands at 33 k-points) on 4 vCPUs (Intel Xeon).", "PBE0 single point (14 atoms, 4×4×4 k-mesh): 28 s on 16 vCPUs (Intel Xeon).", "PBE0 single point with band energies (14 atoms, 4×4×4 k-mesh, bands at 1 k-point): 49 s on 16 vCPUs (Intel Xeon).", "Together these used 41 vCPU-minutes."]}}